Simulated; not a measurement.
{"formula": "SrTe", "space_group": "Fm-3m", "property": "point defect", "of": {"defect": "F on Te's site"}, "method": {"name": "DD-RSH-CAM supercell at one k-point, with the atoms held where r²SCAN+rVV10 left them after a search in PBEsol, and corrected for its size", "program": "VASP 6.6.1, with our DFT code for the band gap and the permittivities, and pydefect 0.10.1 for the correction", "known_error": "Seventeen donors' levels were 0.19 eV from measured ones on average, but the six deeper than 0.1 eV were 0.4 off and the worst 1.7."}, "notes": ["Charges from +1 to −1 were calculated, in a supercell of 54 atoms whose images lie 14.1 Å apart. There, at one mean-value k-point, away from Γ, VASP relaxed 13 defect structures with PBEsol, and then, with r²SCAN+rVV10, the best at each charge that the defect held. A relaxation stops, often at its first step in the second functional, once it is predicted to gain under 4 meV more in the first or 8 meV in the second, and that gain is counted. One that runs out of steps may have up to 50 meV left. The size correction (after Kumagai and Oba) uses a static permittivity of 10.2.", "Only the nearest neighbours are listed, so longer bonds may be left out.", "The remaining notes are on the crystal's structure and ground state.", "The gap in r²SCAN+rVV10 is typically 20 to 30% too narrow, by our tests.", "With spin–orbit coupling a gap in r²SCAN+rVV10 is usually too narrow, so it needn't be nearer the real one than the gap without."], "caution": "Some of these results are doubtful; see the notes after them.", "structure": {"cell": {"a": 6.666}, "sites": [["Sr", "4a", 0, 0, 0], ["Te", "4b", 0.5, 0.5, 0.5]], "relaxed_in": "r²SCAN+rVV10", "starting_structure": "a calculated one from the Materials Project"}, "values": {"host_band_gap_eV": 2.91, "stable_charges": [1, 0], "transition_levels": [{"charges": "+1/0", "above_valence_band_eV": null, "below_conduction_band_eV": null}]}, "ground_state": {"method": "r²SCAN+rVV10", "program": "our DFT code", "energy_above_hull_meV_per_atom": 0, "magnetic_order": "none"}, "notes_on_the_results": {"notes": ["VASP then ran DD-RSH-CAM on three of the defect's structures and on the perfect cell, with the atoms held. Those are the states that were stable in r²SCAN or might become so, and the hybrid hasn't tested any other charge. The valence-band top is the perfect cell's highest level, moved by r²SCAN's step from its k-point to the true top, and the gap of 2.9 eV is DD-RSH-CAM's by our DFT code. These values leave out spin–orbit coupling, which narrows the ground state's gap by 0.27 eV. DD-RSH-CAM's share of exact exchange falls from 100% at short range to 19% at long range, which is the inverse of the crystal's electronic permittivity, and is half way between at 0.4 Å.", "A carrier that is widely spread in r²SCAN isn't shown to be localised in the hybrid. In so small a cell its exchange with itself and the size correction then make its level too deep, so that isn't settled.", "As the Fermi level rises through the gap, the defect's charge goes from +1 to 0. (+1/0) isn't settled, and came out 2.46 eV above the valence-band top and 0.45 eV below the conduction-band bottom. No negative state was found to be stable in the gap (though the crossing (0/−1) lies only 0.23 eV inside the conduction band).", "Counting from the valence-band top, the study from r²SCAN+rVV10's energies, in HSE06's gap of 2.4 eV, has (+1/0) not settled.", "At a charge of +1, it has 3 Sr at 2.57 Å, where Te had 6 Sr at 3.33 Å (of which 3 Sr are now 4.43 Å away), and lies 1.2 Å off the site. At a charge of 0, with one unpaired electron and 55% of the atoms' spin on three Sr and one F, it has 3 Sr at 2.47 Å, where Te had 6 Sr at 3.33 Å (of which 3 Sr are now 4.51 Å away), and lies 1.6 Å off the site.", "At a charge of 0 the structure wasn't relaxed in the hybrid, and may spread the electron too far in so polar a crystal, so its level may be deeper."]}, "run_times": {"this_property": ["Our DFT code, r²SCAN DFPT permittivity and Born charges with their ground state (2 atoms, 6×6×6 k-mesh, further k-points of its own for the field's response): 11 s on 4 vCPUs (AMD EPYC).", "Our DFT code, RPA@r²SCAN dielectric matrix at one q-point with its ground state (2 atoms, 2×2×2 k-mesh, 665 empty bands, 150 eV screening cutoff): 8 s on 4 vCPUs (AMD EPYC).", "Our DFT code, DD-RSH-CAM single point (2 atoms, 5×5×5 k-mesh): 8 s on 16 vCPUs (AMD EPYC).", "Our DFT code, DD-RSH-CAM's screened stand-in single point with band energies (2 atoms, 5×5×5 k-mesh, bands at 1 k-point): 10 s on 16 vCPUs (AMD EPYC).", "Our DFT code, r²SCAN single point, 2 runs (2 atoms): 5 s (8×8×8 k-mesh) and 6 s (5×5×5 k-mesh) on 4 vCPUs (AMD EPYC).", "Our DFT code, r²SCAN single point with band energies, 4 runs (2 atoms): from 4 s (5×5×5 k-mesh, bands at 6 k-points) to 6 s (5×5×5 k-mesh, bands at 12 k-points) on 4 vCPUs (AMD EPYC), summing to 21 s.", "Our DFT code, HSE06 single point with band energies (2 atoms, 5×5×5 k-mesh, bands at 1 k-point): 5 s on 16 vCPUs (AMD EPYC).", "Our DFT code, r²SCAN DFPT Γ-point phonons, permittivity and Born charges with their ground state (2 atoms, 6×6×6 k-mesh, further k-points of its own for the field's response): 11 s on 4 vCPUs (AMD EPYC).", "pydefect, finite-size charge corrections, 17 runs: 2 to 3 s each on 4 vCPUs, summing to 42 s.", "Its runs, timed or not, include those on the perfect crystal, and the semilocal search for the defect's structures."]}}